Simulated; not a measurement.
{"fragment": "CH2NH2", "formula": "CH4N", "face": "C49-TiSi₂(021)", "about": "Part of a network of reactions for the thermal atomic layer deposition of TiSi2 on itself. The slab was cut from the crystal at rev-vdW-DF2's lattice (a = 3.537, b = 13.585, c = 3.572 Å), and is 8.6 Å thick, with its lowest 56% of atoms held and Si outermost. In rev-vdW-DF2 it had the lowest surface energy, by only 0.1%, of 34 endings of 9 low-index faces that aren't polar, each in its smallest cell, at chemical potentials midway between those of the film's equilibria with its two neighbouring solids. In rev-vdW-DF2's tests of this slab with Cl, CO and an adatom, a finer k-mesh than the energies' moved an energy of adsorption by up to 0.010 eV (0.7%), a wider cell (where the site was the same) by 0.01 eV (0.8%), and more held layers by 0.04 eV (3.3%), where the percentages are of those energies' mean size. By rev-vdW-DF2's static energies this ending would take up more Si even at the film's Si-poor limit, so a lone fragment here binds to a face that would probably be partly covered. The solid TiSi2 of a cycle's reactions is the usual form, against which this one's static energy is -0.015 eV an atom in rev-vdW-DF2. The film is taken to be this form of the crystal, though it may grow in another, or be amorphous.", "method": "Plane-wave PAW DFT. rev-vdW-DF2 made the structures and vibrations, from starts that learned potentials proposed, and r²SCAN+rVV10, optB88-vdW and RPBE are single points on those structures. optB88-vdW is close kin to rev-vdW-DF2, so their agreement shows little, and RPBE has no dispersion, so it binds large fragments too weakly. A star marks what is adsorbed. Each fragment is alone in its cell on a clean face, where a film that grows is crowded and rough. Energies are electronic, with no zero-point energy unless they say so. The slab is Ti30Si60, with its lowest 50 atoms held, in a cell of 1.36 nm² by 25 Å, with a dipole correction. Its k-mesh is 2×2 shifted for structures and 3×3 for energies, which are extrapolated from a Gaussian smearing of 0.2 eV. Each energy had a search for lower electronic states. rev-vdW-DF2's also tested for a magnet, and the other methods have spin only where it found one. Free molecules and solids were relaxed in rev-vdW-DF2 too, in cells and meshes of their own, and each method has one cutoff for them and the slab. Atoms count as bonded within 1.22 times the sum of their covalent radii plus 0.1 Å, and hollows of different stacking aren't told apart. Wavenumbers are with the slab held still, so by the reduced mass the stretch of a bond to one of its atoms is too low, by up to about half where that atom is much the lighter.", "search": "The learned potential PET-MAD relaxed 40 starts, which were made by docking it at random sites. It then tried 16 changes to the lowest. Another learned potential relaxed 96 more starts. DFT relaxed 2 of the proposed structures.", "known_errors": ["Against 9 binding energies of H, O and small molecules on Ru, Rh and Ir, derived from measurements, the mean absolute error was 0.33 eV (29% of the mean size) in rev-vdW-DF2, 0.49 (43%) in r²SCAN+rVV10, 0.33 (29%) in optB88-vdW and 0.29 (25%) in RPBE. In rev-vdW-DF2, all of them were too strong. RPBE's error is mostly that of NH₃ and two alkanes, which it binds too weakly or not at all. In rev-vdW-DF2, 7 differences between them of over 0.2 eV (0.61 on average) were 25% off, and 100% had the right sign. So rev-vdW-DF2 missed our pass mark (0.2 eV and 25%, with differences under 50% off and 85% right in sign). Trends between faces are barely tested. No measured case had a halogen, a precursor or a large ligand, or was on Mo or a compound.", "A random 75 early fragments were searched again, about three times as hard and from another seed. In rev-vdW-DF2 that found a state over 0.1 eV lower (3% of a mean formation energy) in 6 of them, by at most 0.8 eV. The larger ones among them had had about 50 to 65 starts on PET-MAD, where later ones have 112."], "formation_energy_eV": {"reaction": "CH4(g) + NH3(g) → CH2NH2* + 1.5 H2(g)", "rev-vdW-DF2": -0.01, "r²SCAN+rVV10": 0.0, "optB88-vdW": 0.0, "RPBE": 0.84, "range": "0.85 eV, 400% of their mean size (0.01 eV without RPBE)", "signs": "too near zero to tell"}, "in_rev-vdW-DF2": {"bonded": "C to 1 Si; N to 1 Ti", "bonds_to_the_slab_Å": {"C1–Si(s)": [1.92], "N4–Ti(s)": [2.27]}, "own_bonds_Å": {"C1–H2": 1.1, "C1–H3": 1.1, "C1–N4": 1.48, "N4–H5": 1.03, "N4–H6": 1.03}, "bader_charge_e": -0.61, "bader_charges_e": {"C1": -0.34, "H2": 0.02, "H3": 0.04, "N4": -1.06, "H5": 0.36, "H6": 0.37}, "work_function_eV": {"clean": 4.95, "with_it": 4.41}, "d_band_centre_of_the_bonded_atoms_when_clean_eV": 1.01, "largest_move_of_a_slab_atom_Å": 0.36, "structure_Å": "C1 0.00 0.00 1.35; H2 0.02 -0.76 2.15; H3 -0.79 0.73 1.59; N4 1.29 0.71 1.21; H5 1.42 1.44 1.93; H6 2.07 0.05 1.32; Si(s) -0.39 -0.71 -0.39; Ti(s) 1.57 1.47 -0.91"}, "run_times": ["a search for a fragment's poses with the learned potential PET-MAD (96 atoms): 177 s on 16 vCPUs (AMD EPYC).", "relaxations with a learned potential, and not DFT (96 atoms): 17 s on one shared H100.", "rev-vdW-DF2 relaxation of a slab, 3 runs (90 to 96 atoms): 52 to 133 s each on 16 vCPUs (Intel Xeon).", "rev-vdW-DF2 single point on a slab, with a search for lower electronic states, 3 runs (90 to 96 atoms): 31 to 283 s each on 16 vCPUs (AMD EPYC, Intel Xeon).", "r²SCAN+rVV10 single point on a slab, with a search for lower electronic states, 2 runs (90 to 96 atoms): 119 to 208 s each on 16 vCPUs (AMD EPYC, Intel Xeon).", "optB88-vdW single point on a slab, with a search for lower electronic states, 2 runs (90 to 96 atoms): 33 to 56 s each on 16 vCPUs (AMD EPYC).", "RPBE single point on a slab, with a search for lower electronic states, 2 runs (90 to 96 atoms): 44 to 85 s each on 16 vCPUs (AMD EPYC, Intel Xeon).", "rev-vdW-DF2 force constants of an adsorbate by finite differences in the DFT code (96 atoms): 577 s on 16 vCPUs (AMD EPYC)."]}